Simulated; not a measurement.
{"formula": "HfTiMo14", "space_group": "Cmmm", "property": "electric field gradients and quadrupole couplings", "method": {"name": "r²SCAN", "program": "dft", "known_error": "In our tests on 74 crystals, 83 quadrupole couplings of various elements lay typically 10% from the measured ones, and within 25% four times in five, though small ones can be far off."}, "notes": ["The gradients are for atoms at rest. Vzz is the tensor's principal value of largest size. A coupling is the size of eQVzz/h, for the isotope's tabulated quadrupole moment Q (Stone, IAEA, INDC(NDS)-0833, 2021). A site's number counts its element's sites in the structure's order.", "Spin–orbit coupling is left out, which can move the gradients at and beside Hf. In our tests it moved some heavy elements' by next to nothing, and Bi's in Bi₂Se₃ by over half."], "caution": "Some of these results are doubtful; see the notes after them.", "values": {"sites": {"Hf": {"Vzz_1e21_V_per_m2": null}, "Ti": {"Vzz_1e21_V_per_m2": 0.38, "asymmetry": 0.2, "Vzz_axis": "along c", "isotope": "49Ti", "quadrupole_coupling_size_MHz": 2.27, "highest_NQR_line_MHz": 0.484}, "Mo1": {"Vzz_1e21_V_per_m2": -0.7, "asymmetry": 0.93, "isotope": "95Mo", "quadrupole_coupling_size_MHz": 0.375, "highest_NQR_line_MHz": 0.1}, "Mo2": {"Vzz_1e21_V_per_m2": -0.37, "asymmetry": 0.15, "isotope": "95Mo", "quadrupole_coupling_size_MHz": 0.197, "highest_NQR_line_MHz": 0.059}, "Mo3": {"Vzz_1e21_V_per_m2": 3.77, "asymmetry": 0.07, "isotope": "95Mo", "quadrupole_coupling_size_MHz": 2.01, "highest_NQR_line_MHz": 0.602}, "Mo4": {"Vzz_1e21_V_per_m2": -1.04, "asymmetry": 0.93, "isotope": "95Mo", "quadrupole_coupling_size_MHz": 0.554, "highest_NQR_line_MHz": 0.148}, "Mo5": {"Vzz_1e21_V_per_m2": null}, "Mo6": {"Vzz_1e21_V_per_m2": 1.74, "asymmetry": 0.93, "isotope": "95Mo", "quadrupole_coupling_size_MHz": 0.923, "highest_NQR_line_MHz": 0.247}}}, "structure": {"cell": {"a": 6.329, "b": 8.971, "c": 8.96}, "sites": [["Hf", "2a", 0, 0, 0], ["Ti", "2b", 0.5, 0, 0], ["Mo", "2c", 0.5, 0, 0.5], ["Mo", "2d", 0, 0, 0.5], ["Mo", "4e", 0.25, 0.25, 0], ["Mo", "4f", 0.25, 0.25, 0.5], ["Mo", "8n", 0, 0.2511, 0.2504], ["Mo", "8o", 0.2522, 0, 0.2579]], "relaxed_in": "r²SCAN", "starting_structure": "a calculated one from the Alexandria database"}, "ground_state": {"method": "r²SCAN", "program": "dft", "energy_above_hull_meV_per_atom": 31, "magnetic_order": "none"}, "notes_on_the_results": {"notes": ["In 10²¹ V/m², Vzz comes out as −0.46 (asymmetry 0.31) at Hf and +0.69 (asymmetry 0.74) at Mo5. That isn't given as a value, since it changes much with the k-points.", "At Ti, a coarser mesh of k-points changes the gradient by 12%.", "At Mo1, Mo2, Mo3, Mo4 and Mo6, a coarser mesh of k-points may change the gradient by up to a quarter, or by 0.04 × 10²¹ V/m² where it is small.", "Where the asymmetry is near 1, Vzz's sign and axis say little."]}, "run_times": {"this_property": ["r²SCAN single point with electric field gradients, 2 runs (16 atoms): 24 s (360 k-points) and 52 s (768 k-points) on 16 vCPUs (Intel Xeon)."]}}